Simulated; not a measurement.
{"property": "adsorption energy", "adsorbate": "acetone", "adsorbate_name": "acetone", "adsorbate_formula": "C3H6O", "surface": "bare Cu(111)", "series": ["Adsorption of aldehydes and ketones on bare Cu(111), changing the groups on the carbonyl", "Adsorption of acetone on the close-packed faces of bare metals, changing the metal", "Adsorption of acetone on the metals, nitrides and oxides that meet in selective deposition, changing the surface"], "definition": "The energy of the slab with one adsorbate, less those of the relaxed clean slab and the free adsorbate, so that a negative one means binding. It has no zero-point, thermal or spin–orbit term.", "method": "Plane-wave PAW DFT, with a dipole correction and Gaussian smearing of 0.2 eV, extrapolated to none. r²SCAN+rVV10 relaxed the slabs at a cutoff of 570 eV with a shifted 2×2 mesh, and their energies are single points with a shifted 4×4 mesh. rev-vdW-DF2 and vdW-DF2 each relaxed the lowest structure and its references again, with no search of its own (so a looser form may be lower in it) and with the slab scaled to its own lattice, at 510 eV (570 for vdW-DF2). The free adsorbate is in a box, at Γ with 0.01 eV of smearing, relaxed from a conformer that the learned potential OrbMol chose. The DFT code's cutoffs are the middle of a smooth edge, and its single points have its search for lower electronic states. The slab's runs have no spin.", "slab": "The slab was cut from the bulk crystal, with 4 atomic layers. The lowest 2 are held at the bulk's places. Its cell has 64 Cu, and one adsorbate on one side, which is 1.14 per nm².", "search": "The learned potential PET-MAD with D3 and another learned potential proposed poses from 240 starts and 48 further moves. DFT took a few steps in 10 trials, and went on to relax 4. The search was for the whole molecule, and didn't look for its reactions, whose products may lie much lower. Starts were put in contact, so a barrier may lie between the gas and a structure here.", "known_errors": "Against 16 measured energies of NH₃ and small organic molecules on Cu, Ag, Au and Pt, r²SCAN+rVV10 failed our check. It missed them by 0.22 eV on average (31% of their mean), always binding too strongly, and changes between like cases by 0.22 eV (42%). The other methods' errors in the energies were 11% in rev-vdW-DF2, 34% in vdW-DF2 and 55% in RPBE (4 cases). Against the RPA on its own structures, on Cu, Ru, Mo and TiN, r²SCAN+rVV10 bound molecules more strongly by 0.42 eV on average (44%, in 38 cases), and atoms and radicals by 0.45 eV (12%, in 17). rev-vdW-DF2 did so by 21% and 13%. In 70 random cases, two searches that were at least as thorough as this one differed by over 0.05 eV in five (by up to 1.2 eV, or about 50%), and in a sixth only one of them found a minimum with the molecule whole. So a lower structure is missed in a few per cent or more. In 25 cases, 1.3 to 2 times the area moved the energy by 0.02 eV on average (1%), and 0.19 at most. On ten metallic faces two more held layers moved CO's and O's energies by 0.06 eV on average (2%), and by 0.13 at most.", "adsorption_energy_eV": {"r²SCAN+rVV10": -0.62, "rev-vdW-DF2": -0.45, "vdW-DF2": -0.35}, "agreement": "The 3 functionals agree on the sign. They span 0.27 eV, or 44% of r²SCAN+rVV10's value.", "log10_of_the_desorption_rate_per_s": {"about": "Only an estimate, which takes the binding energy for the barrier. Its prefactor of 1e16 per second is assumed, and could be off by two or three powers of ten. Each 0.1 eV of error in the energy is about another, and r²SCAN+rVV10 mostly binds too strongly, so the true rate is probably higher, and may lie outside the range. A reaction may come first.", "150 °C": {"r²SCAN+rVV10": 9, "range_over_the_functionals": [9, 12]}, "300 °C": {"r²SCAN+rVV10": 11, "range_over_the_functionals": [11, 13]}}, "in_r²SCAN+rVV10": {"geometry": {"about": "A bond here is a distance within 0.4 Å of the sum of two covalent radii, or 0.3 Å with H.", "binding": "Its O is bonded to 1 Cu of the surface.", "bonds_to_the_surface": {"adsorbate O (which had bonds to 1 C) to surface Cu": {"ang": [2.06], "bond_index_ICOBI": [0.13]}}, "height_of_its_lowest_O_over_the_outermost_Cu_ang": 2.15, "its_most_changed_bonds_free_and_adsorbed_ang": {"C–O": [[1.21, 1.229]], "C–C": [[1.509, 1.49], [1.509, 1.494]], "C–H": [[1.087, 1.098], [1.092, 1.098], [1.093, 1.088], [1.092, 1.094]]}, "largest_move_in_the_slab_but_for_H_ang": {"Cu": 0.12}, "shortest_distance_to_its_periodic_images_ang": 6.41}, "parts_of_the_energy_eV": {"straining_the_slab": 0.05, "straining_the_adsorbate": 0.06, "between_its_periodic_images_without_the_slab": 0.01, "joining_the_two_in_those_shapes": -0.74}, "rVV10's_term_within_the_whole_eV": -0.29, "bader_charges_e": {"net_on_the_adsorbate's_atoms": -0.01, "at_its_closest_bonds_before_and_after": {"adsorbate O (which had bonds to 1 C)": [-1.19, -1.21], "surface Cu": [-0.03, 0.18]}}, "dipole_of_the_free_adsorbate_debye": 3.07, "work_function_clean_and_covered_eV": [4.93, 3.33], "d_band_centre_of_the_clean_site_from_the_fermi_level_eV": {"Cu": -2.6}, "structure": {"about": "In Å, from the slab's nearest atom, with z along the outward normal.", "cell_ang": [[10.07, 0.0, 0.0], [-5.035, 8.721, 0.0], [0.0, 0.0, 27.0]], "adsorbate": ["C 1.77 -0.29 3.03", "C 0.30 -0.08 3.06", "C -0.39 -0.02 4.39", "O -0.36 0.04 2.03", "H 2.23 0.52 2.45", "H 2.22 -0.33 4.03", "H 1.99 -1.21 2.48", "H -0.20 -0.94 4.94", "H -1.46 0.13 4.26", "H 0.03 0.80 4.98"], "nearest_atoms_of_the_slab": ["Cu 0.00 0.00 0.00", "Cu 2.53 0.00 -0.14", "Cu 1.26 -2.20 -0.14", "Cu -2.56 0.00 -0.14", "Cu -1.28 2.21 -0.14", "Cu 1.25 2.20 -0.14", "Cu -1.28 -2.20 -0.14", "Cu 3.77 -2.18 -0.12", "Cu 3.76 2.18 -0.12", "Cu 5.02 0.00 -0.12"]}}, "as_the_other_functionals_relaxed_it": {"rev-vdW-DF2": {"lattice_longer_by_percent": 1.3, "bond_from_its_O_to_Cu_ang": 2.11}, "vdW-DF2": {"lattice_longer_by_percent": 5.4, "binding": "Its O is near enough to the surface's Cu for a long or partial bond.", "distance_from_its_O_to_Cu_ang": 2.61}}, "orbital_levels_from_the_vacuum_eV": {"about": "An empty level within 1.2 eV of the vacuum is left out.", "r²SCAN+rVV10": {"free_adsorbate": {"highest_filled": -5.9, "lowest_empty": -1.28}}}, "runs_below": "They are those on the slab with its adsorbate, and any that ran out of memory. The references' had like inputs, and are left out with their warnings. The first steps were stopped after six on purpose, which the DFT code can call a failure.", "run_times": ["relaxations with a learned potential, and not DFT (74 atoms): 25 s on one shared H100.", "search for poses with the learned potential PET-MAD-S 1.6.0 and D3 (74 atoms): 1,395 s on 16 vCPUs (AMD EPYC).", "r²SCAN+rVV10 first steps from several poses in the DFT code, 3 runs (74 atoms): 515 to 979 s each on 8 vCPUs (AMD EPYC, Intel Xeon).", "r²SCAN+rVV10 relaxation, 4 runs (74 atoms): 92 to 985 s each on 8 vCPUs (AMD EPYC, Intel Xeon).", "r²SCAN+rVV10 single point, 2 runs (74 atoms): 386 to 538 s each on 16 vCPUs (AMD EPYC).", "rev-vdW-DF2 relaxation (74 atoms): 487 s on 8 vCPUs (AMD EPYC).", "rev-vdW-DF2 single point (74 atoms): 85 s on 16 vCPUs (AMD EPYC).", "vdW-DF2 relaxation (74 atoms): 832 s on 8 vCPUs (AMD EPYC).", "vdW-DF2 single point (74 atoms): 85 s on 16 vCPUs (AMD EPYC)."]}